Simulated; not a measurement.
{"title": "Selective deposition: binding and first reactions of Hf(OtBu)₄ [tetrakis(tert-butoxo)hafnium] on 4H-SiC(0001), with one H on each top Si atom", "notation": "A star marks what is bound to the surface. OtBu is tert-butoxo.", "series": [{"series": "Selective deposition: Hf(OtBu)₄ [tetrakis(tert-butoxo)hafnium] on each surface", "what_changes": "the surface"}, {"series": "Selective deposition: each precursor on 4H-SiC(0001), with one H on each top Si atom", "what_changes": "the precursor"}], "method": {"slab": "The slab was cut from the bulk crystal, with 4 bilayers and an H-capped back. The lowest bilayer and its H are held. Its pattern was then repeated in a wider cell. For this record DFT relaxed all but the 57 held atoms of the slab's 190 (Si₇₆C₇₆H₃₈), in a periodic cell of 13.40 by 13.40 Å at 120° (1.56 nm²) that is 32.5 Å high.", "dft": "Plane-wave PAW DFT, with a cutoff of 540 eV (around which the plane waves fade out), the Γ point alone, Gaussian smearing of 0.01 eV and a dipole correction. Each gas is one molecule in a box, at the same cutoff. Structures were converged on r²SCAN+rVV10's own forces, to 0.03 eV/Å unless a doubt says otherwise, by our optimiser, in which a learned potential only chooses the next point. Each energy is then a single point with a search for lower electronic states, magnetic ones included. The values in HSE06-D3(BJ), optB88-vdW, rev-vdW-DF2 and ωB97M-V are such single points on r²SCAN+rVV10's structures, and not those methods' own minima or saddles.", "search_for_poses": "Poses of the whole molecule were proposed by the learned potential PET-MAD-S 1.6.0 and another learned potential, from 240 starts and by brief heating. DFT relaxed 6 of the lowest. The bound state is the lowest that stayed whole, of those and of the reactions' own starts, and a lower one may exist.", "search_for_reactions": "The sorts of reaction were chosen by rule, from the molecule's groups and the face's sites. Each was searched with the potential PET-MAD (PET-MAD-S 1.6, learned from r²SCAN without spin), with D3(BJ) added, from many docked starts at a few sites of each kind and from the lowest poses, by climbing from half-made bonds and by driving them. A second search with a learned potential proposed further paths. DFT followed the likeliest paths of the likeliest sorts, going by their tops and by how firmly their products are held. A product is its own path's, where one was joined, and a lower one may lie at another site. A saddle has a negative curvature in DFT, and was followed down on both sides. No barrier was searched for between the gas, the bound state and a path's own start. A lower path, or another reaction altogether, may exist.", "warnings": "The optimiser's points go through the program's interface for dynamics, which can warn of a trajectory's energy whenever the search jumps to an unrelated structure. A real change of electronic state at a given structure shows against its single point, and is then listed as a doubt.", "states": "All of these are r²SCAN+rVV10's, unless a key names another method. An atom's number is its place in the cell, and a bonded neighbour is any atom within about 1.3 times the sum of the covalent radii, which at a saddle can be a mere contact. Energies count from the surface before the step, with any arriving gas far away. An imaginary wavenumber is from DFT's curvature along a direction that the optimiser's model gave, so its size is a lower limit. A slab's gap and edges are those of the whole thin slab at its k-points, surface states and underside included, so they aren't the material's own. Where a molecule has no bound empty level, its LUMO is a state of its box. The dipole is the whole cell's, and is positive where its positive end is on top. Positions are those of the molecule and the atoms that hold it, with the vacuum along +z."}, "known_errors": ["This method's transition states missed our check against measurements: r²SCAN+rVV10 put 18 of 19, mostly of small molecules on silicon and metals, lower against the gas than experiments do, and was off by 0.38 eV on average (76% of their mean size, or 3.7 decades in a rate at 250 °C), and rev-vdW-DF2 by 0.30 eV (59%). A second check judged r²SCAN+rVV10's mean errors by pass marks that we fixed beforehand. Its measurements are mostly of small molecules, and its desorptions mostly of weakly bound ones, near 200 K. The 55 free-energy barriers to desorption from metals were 22% off, mostly too high, which passes, but is no better than guessing one value for all (rev-vdW-DF2 was 30% off, mostly too low, and misses). Without Au and Ag r²SCAN+rVV10's error is 32%, which would miss. The 31 on bare oxides and graphite were 18% off, which passes (rev-vdW-DF2 was 29% off, and misses). The 20 prefactors of desorption were 1.5 decades off, mostly too high, which only just passes, but is no better than guessing one value for all. The 16 free-energy barriers to a first reaction on metals were 26% off, mostly too low, which misses (rev-vdW-DF2 was 26% off, mostly too low, and misses). The 14 free-energy barriers to a layer's decomposition on metals were 51% off, mostly too high, which misses, and is no better than guessing one value for all (rev-vdW-DF2 was 50% off, and misses). The worst was four times too high, in a perfect layer that left its fragments no free site, and 3 more layers gave no value. The 10 chances that a precursor reacts at a collision were 4.2 decades off, too high in 8, which misses, and is no better than guessing one value for all (rev-vdW-DF2 was 4.0 decades off, too high in 8, and misses). About half of those references are our estimates from the dose that saturates a face, whereas the calculation is for its best site. The 12 chances that H₂ or CH₄ reacts at a collision with a metal were 1.6 decades off, too high in 12, which passes (rev-vdW-DF2 was 1.0 decades off, too high in 10, and passes). The 43 full layers' densities were 27% off, which misses. On metals the outcome was right for 42 of 43 molecules that react on heating, and 18 of 27 that leave whole, which misses. Another 5 of its slowest cases hadn't ended. No rate was checked for a precursor of Mo, Ru or Hf, on a native oxide, or for any precursor on a layer.", "In r²SCAN+rVV10, 39 bound states moved by 0.02 eV on average (1% of the binding), and by 0.2 eV at most. The tops of 34 fastest reactions moved by 0.11 eV (11% of the barrier): four were lower by 0.1 to 0.5 eV, and three were higher, the worst by 0.8 and 1.2 eV. Once a slower reaction's top fell by 0.5 eV, which made it the fastest. Both searches share their potentials and their rules for sites, so they can miss the same path.", "Outside the rates, energies are electronic ones, extrapolated to no smearing, with no zero-point, thermal or entropy terms and no spin–orbit coupling. They hold for this slab and coverage, and the slab's size wasn't varied for this case.", "The face is one ideal slab, without steps, defects or impurities other than any that its description names, and it carries one such molecule in each cell.", "These are calculated steps on ideal slabs, and no forecast of whether or where a film grows, even where the methods agree. A rule that we built on such steps called 22 of 50 published cases of selective deposition rightly (44%), where always saying “no selectivity” gets 25."], "binding": {"value": {"quantity": "adsorption energy, which is negative where it binds. With its sign turned it's the barrier to desorption, if none lies in the way of adsorption", "eV": {"r²SCAN+rVV10": -0.68, "HSE06-D3(BJ)": -0.91, "optB88-vdW": -0.97, "rev-vdW-DF2": -0.66, "ωB97M-V": -0.88}, "agreement": "The slab's 5 methods with dispersion agree on the sign, and span 0.31 eV, or 46% of r²SCAN+rVV10's value."}, "relaxed_poses_above_the_lowest_in_r²SCAN+rVV10_eV": "0.00, 0.00, 0.00, 0.00, 0.01, 0.02. These are the relaxations' own energies, before any search for a lower magnetic state.", "held_by": "no bond or hydrogen bond, going by distances", "shortest_distances_Å": {"its H to the face's H": 2.51}, "states": {"the surface alone": {"bonded_neighbours_Å": {"H181": "Si143 1.49", "H185": "Si147 1.49"}, "bader_charges_e": {"H181": -0.69, "H185": -0.69}, "gap_eV": {"r²SCAN+rVV10": 3.32, "HSE06-D3(BJ)": 3.91}, "band_edges_from_the_vacuum_eV": {"r²SCAN+rVV10": {"highest_filled": -6.13, "lowest_empty": -2.81}, "HSE06-D3(BJ)": {"highest_filled": -6.5, "lowest_empty": -2.59}}, "dipole_e_Å": -1.65}, "the free molecule": {"bonded_neighbours_Å": {"Hf191": "O196 1.92, O238 1.92, O210 1.92, O224 1.92", "H226": "C220 1.09", "H241": "C234 1.09"}, "bader_charges_e": {"Hf191": 2.64, "H226": -0.01, "H241": -0.01}, "homo_lumo_gap_eV": {"r²SCAN+rVV10": 5.77, "HSE06-D3(BJ)": 6.29}}, "the bound molecule": {"bonded_neighbours_Å": {"H181": "Si143 1.49", "H185": "Si147 1.49", "Hf191": "O196 1.92, O224 1.92, O210 1.92, O238 1.92", "H226": "C220 1.09", "H241": "C234 1.09"}, "bader_charges_e": {"H181": -0.69, "H185": -0.69, "Hf191": 2.65, "H226": -0.01, "H241": -0.01, "sum over the atoms from the gas": -0.02}, "gap_eV": {"r²SCAN+rVV10": 3.31, "HSE06-D3(BJ)": 3.91}, "dipole_e_Å": -1.63}}, "vibrations": {"method": "r²SCAN+rVV10, harmonic, with imaginary wavenumbers written as negative", "moving_atoms": "C16H36HfO4", "zero_point_energy_less_the_reactants_eV": 0.01, "wavenumbers_per_cm": [3107, 3103, 3102, 3102, 3102, 3101, 3101, 3101, 3101, 3098, 3097, 3097, 3097, 3096, 3096, 3093, 3093, 3093, 3092, 3092, 3092, 3090, 3090, 3089, 3024, 3021, 3021, 3021, 3017, 3016, 3013, 3012, 3012, 3010, 3009, 3009, 1509, 1505, 1502, 1502, 1489, 1489, 1486, 1486, 1485, 1484, 1482, 1482, 1475, 1474, 1472, 1472, 1472, 1467, 1466, 1465, 1461, 1457, 1456, 1455, 1405, 1402, 1401, 1401, 1377, 1377, 1375, 1374, 1374, 1372, 1372, 1371, 1252, 1251, 1251, 1250, 1249, 1249, 1248, 1248, 1247, 1205, 1199, 1199, 1095, 1057, 1048, 1048, 1042, 1042, 1041, 1041, 1041, 1041, 1039, 1039, 950, 948, 948, 947, 910, 909, 909, 909, 908, 908, 908, 907, 794, 793, 792, 792, 528, 527, 527, 522, 482, 481, 481, 479, 478, 471, 470, 470, 352, 352, 352, 349, 349, 343, 342, 342, 295, 292, 291, 287, 287, 285, 278, 277, 269, 267, 267, 229, 228, 227, 225, 213, 146, 142, 142, 132, 131, 63, 62, 62, 41, 40, 39, 23, 22, 18, 15, 14, 13, -7, -8, -11, -15, -16, -17]}, "positions_Å": "Si143 2.47 1.83 15.27; Si147 -0.35 3.05 15.27; H181 2.46 1.84 16.76; H185 -0.34 3.06 16.76; Hf191 1.42 3.24 21.52; C192 0.31 4.30 25.26; C193 1.35 3.27 24.84; C194 0.96 1.88 25.33; C195 2.73 3.65 25.36; O196 1.40 3.24 23.43; H197 0.24 4.36 26.35; H198 0.58 5.28 24.88; H199 -0.67 4.03 24.87; H200 -0.02 1.60 24.92; H201 0.90 1.84 26.42; H202 1.69 1.14 25.00; H203 3.47 2.93 25.01; H204 2.75 3.68 26.45; H205 3.01 4.63 24.98; C206 -1.03 0.75 19.48; C207 0.19 0.38 20.33; C208 1.27 -0.26 19.47; C209 -0.22 -0.54 21.48; O210 0.71 1.57 20.87; H211 -0.74 1.44 18.69; H212 -1.47 -0.14 19.01; H213 -1.79 1.23 20.10; H214 0.91 -1.19 19.01; H215 1.59 0.42 18.68; H216 2.14 -0.50 20.09; H217 0.65 -0.76 22.10; H218 -0.97 -0.05 22.10; H219 -0.62 -1.48 21.10; C220 -1.55 5.10 19.47; C221 -0.45 5.72 20.33; C222 0.46 6.61 19.49; C223 -1.05 6.51 21.49; O224 0.33 4.68 20.86; H225 -2.17 5.87 19.01; H226 -1.10 4.50 18.67; H227 -2.17 4.45 20.08; H228 0.93 6.03 18.69; H229 1.26 7.03 20.11; H230 -0.09 7.44 19.04; H231 -1.67 7.33 21.12; H232 -1.67 5.85 22.10; H233 -0.26 6.92 22.11; C234 4.78 2.37 19.47; C235 4.50 3.60 20.33; C236 4.51 4.87 19.49; C237 5.51 3.70 21.47; O238 3.22 3.45 20.89; H239 5.77 2.44 19.00; H240 4.75 1.47 20.08; H241 4.03 2.29 18.68; H242 5.48 5.03 19.01; H243 4.28 5.74 20.11; H244 3.75 4.81 18.70; H245 6.52 3.82 21.08; H246 5.48 2.80 22.08; H247 5.28 4.56 22.10"}, "reactions": [{"sort": "exchange of its OtBu with the face's Si–H", "equation": "Si–H* + Hf(OtBu)₄ → Si–Hf(OtBu)₃* + tBuOH", "outcome": "DFT joined no sound path from the reactants to the product. Nor did it find a saddle near the proposed top.", "doubts": ["Some of these results are doubtful; see the notes after them."], "values": [{"quantity": "barrier, from the bound molecule to the constrained top", "eV": {"r²SCAN+rVV10": 2.23, "HSE06-D3(BJ)": 2.16, "optB88-vdW": 2.11, "rev-vdW-DF2": 2.19, "ωB97M-V": 2.18}, "agreement": "The slab's 5 methods with dispersion span 0.12 eV, or 5% of r²SCAN+rVV10's value."}, {"quantity": "energy of the constrained top, from the reactants apart", "eV": {"r²SCAN+rVV10": 1.55, "HSE06-D3(BJ)": 1.25, "optB88-vdW": 1.14, "rev-vdW-DF2": 1.53, "ωB97M-V": 1.3}, "agreement": "The slab's 5 methods with dispersion agree on the sign, and span 0.41 eV, or 26% of r²SCAN+rVV10's value."}, {"quantity": "reaction energy with the by-product in the gas, from the reactants apart", "eV": {"r²SCAN+rVV10": 0.95, "HSE06-D3(BJ)": 0.54, "optB88-vdW": 0.71, "rev-vdW-DF2": 0.93, "ωB97M-V": 0.73}, "agreement": "The slab's 5 methods with dispersion agree on the sign, and span 0.41 eV, or 43% of r²SCAN+rVV10's value."}], "states": [{"state": "the constrained top", "lengths_Å": {"H172–O210": 0.99, "Hf191–Si134": 4.02, "Si134–H172": 2.47, "Hf191–O210": 2.31}, "bonded_neighbours_Å": {"Si134": "C122 1.94, C127 1.95, C115 1.95", "H172": "O210 0.99", "Hf191": "O224 1.91, O196 1.91, O238 1.93, O210 2.31, H184 2.33", "O210": "H172 0.99, C207 1.47, Hf191 2.31"}, "bader_charges_e": {"Si134": 1.62, "H172": 0.56, "Hf191": 2.59, "O210": -1.22}, "gap_eV": {"r²SCAN+rVV10": 2.3, "HSE06-D3(BJ)": 2.8}, "dipole_e_Å": -0.85}, {"state": "the surface after the step", "is": "a minimum", "lengths_Å": {"Hf191–Si134": 2.87}, "bonded_neighbours_Å": {"Si134": "C127 1.92, C122 1.92, C115 1.92, Hf191 2.87", "Hf191": "O224 1.90, O238 1.90, O196 1.90, Si134 2.87"}, "bader_charges_e": {"Si134": 1.65, "Hf191": 2.41}, "gap_eV": {"r²SCAN+rVV10": 3.3, "HSE06-D3(BJ)": 3.89}, "band_edges_from_the_vacuum_eV": {"r²SCAN+rVV10": {"highest_filled": -5.27, "lowest_empty": -1.98}, "HSE06-D3(BJ)": {"highest_filled": -5.67, "lowest_empty": -1.78}}, "dipole_e_Å": -0.91}], "positions_Å": {"the constrained top": "C115 0.71 9.36 14.66; C122 3.52 8.15 14.67; C127 1.05 6.31 14.65; Si134 1.77 7.93 15.47; H172 0.96 7.99 17.80; H184 2.09 4.97 16.78; Hf191 2.48 5.91 18.87; C192 0.51 3.91 21.90; C193 0.37 3.89 20.38; C194 -1.09 4.07 19.98; C195 0.92 2.60 19.79; O196 1.11 4.99 19.84; H197 -0.03 3.06 22.33; H198 1.56 3.84 22.19; H199 0.10 4.83 22.31; H200 -1.51 4.95 20.45; H201 -1.67 3.20 20.29; H202 -1.17 4.17 18.89; H203 0.86 2.62 18.70; H204 0.34 1.74 20.14; H205 1.96 2.45 20.08; C206 0.24 7.82 21.00; C207 -0.10 8.23 19.58; C208 0.06 9.74 19.41; C209 -1.51 7.78 19.22; O210 0.86 7.55 18.69; H211 1.29 8.02 21.23; H212 -0.39 8.38 21.70; H213 0.06 6.75 21.15; H214 -0.67 10.25 20.04; H215 1.06 10.06 19.70; H216 -0.13 10.04 18.38; H217 -1.80 8.14 18.23; H218 -1.56 6.69 19.21; H219 -2.22 8.16 19.95; C220 4.88 7.70 21.75; C221 4.39 8.15 20.38; C222 3.69 9.50 20.48; C223 5.54 8.26 19.38; O224 3.46 7.19 19.89; H225 5.54 8.45 22.19; H226 4.04 7.54 22.42; H227 5.45 6.77 21.67; H228 2.88 9.47 21.21; H229 3.28 9.77 19.51; H230 4.40 10.27 20.78; H231 6.29 8.96 19.74; H232 6.02 7.29 19.22; H233 5.17 8.62 18.42; C234 4.76 2.31 19.18; C235 4.75 3.76 19.66; C236 6.13 4.38 19.45; C237 4.37 3.82 21.14; O238 3.79 4.51 18.91; H239 5.41 1.71 19.83; H240 3.76 1.88 19.20; H241 5.14 2.24 18.17; H242 6.89 3.78 19.94; H243 6.16 5.38 19.87; H244 6.36 4.44 18.39; H245 5.15 3.37 21.75; H246 3.44 3.28 21.32; H247 4.23 4.86 21.45", "the surface after the step": "C115 0.71 9.36 14.66; C122 3.52 8.15 14.66; C127 1.06 6.32 14.66; Si134 1.76 7.94 15.41; Hf191 1.76 7.94 18.29; C192 3.86 9.07 21.27; C193 4.07 9.57 19.85; C194 5.55 9.51 19.48; C195 3.53 10.98 19.68; O196 3.36 8.71 18.97; H197 4.39 9.70 21.99; H198 2.80 9.08 21.52; H199 4.23 8.05 21.37; H200 5.91 8.48 19.54; H201 6.14 10.13 20.15; H202 5.70 9.86 18.46; H203 3.67 11.32 18.66; H204 4.03 11.68 20.35; H205 2.46 11.00 19.90; C220 3.51 4.87 19.68; C221 2.01 5.11 19.84; C222 1.21 3.87 19.46; C223 1.67 5.54 21.27; O224 1.63 6.16 18.96; H225 4.06 5.79 19.92; H226 3.85 4.08 20.35; H227 3.73 4.58 18.66; H228 1.45 3.56 18.44; H229 0.14 4.08 19.51; H230 1.45 3.04 20.13; H231 1.94 4.76 21.98; H232 2.22 6.45 21.53; H233 0.60 5.74 21.36; C234 -1.77 7.95 19.67; C235 -0.82 9.12 19.85; C236 -0.28 9.18 21.27; C237 -1.49 10.44 19.47; O238 0.29 8.93 18.97; H239 -2.13 7.91 18.64; H240 -1.25 7.01 19.89; H241 -2.63 8.04 20.34; H242 -1.10 9.33 21.98; H243 0.42 10.01 21.38; H244 0.23 8.25 21.52; H245 -2.33 10.64 20.14; H246 -1.87 10.40 18.45; H247 -0.78 11.26 19.55"}, "notes_on_the_results": {"doubts": ["Its top is no saddle, but a structure on the way that stands in for one, so it's rough."]}}, {"sort": "a swap of its OtBu for the hydrogen of the face's Si–H", "equation": "Si–H* + Hf(OtBu)₄ → Si–OtBu* + HfH(OtBu)₃", "reacting_bonds": {"where_the_path's_search_began": "at a SiH bonded to three C", "bonds_to_form": ["Si134–O196", "Hf191–H172"], "bonds_to_break": ["Si134–H172"], "bonds_free_to_break_or_stay": ["Hf191–O196"]}, "outcome": "One saddle was found on the path.", "doubts": ["Some of these results are doubtful; see the notes after them."], "values": [{"quantity": "barrier, from the bound molecule to the highest saddle", "eV": {"r²SCAN+rVV10": 2.96, "HSE06-D3(BJ)": 2.91, "optB88-vdW": 2.88, "rev-vdW-DF2": 3.01, "ωB97M-V": 2.86}, "agreement": "The slab's 5 methods with dispersion span 0.15 eV, or 5% of r²SCAN+rVV10's value."}, {"quantity": "energy of the highest saddle, from the reactants apart", "eV": {"r²SCAN+rVV10": 2.28, "HSE06-D3(BJ)": 2.0, "optB88-vdW": 1.91, "rev-vdW-DF2": 2.35, "ωB97M-V": 1.98}, "agreement": "The slab's 5 methods with dispersion agree on the sign, and span 0.44 eV, or 19% of r²SCAN+rVV10's value."}, {"quantity": "reaction energy with all the products on the surface, from the reactants apart", "eV": {"r²SCAN+rVV10": 0.06, "HSE06-D3(BJ)": -0.25, "optB88-vdW": -0.3, "rev-vdW-DF2": 0.1, "ωB97M-V": -0.3}, "agreement": "The slab's 5 methods with dispersion disagree on the sign, and span 0.40 eV, about a value near zero."}, {"quantity": "reaction energy with the by-product in the gas, from the reactants apart", "eV": {"r²SCAN+rVV10": 0.7, "HSE06-D3(BJ)": 0.63, "optB88-vdW": 0.64, "rev-vdW-DF2": 0.73, "ωB97M-V": 0.52}, "agreement": "The slab's 5 methods with dispersion agree on the sign, and span 0.21 eV, or 30% of r²SCAN+rVV10's value."}, {"quantity": "desorption energy of the by-product, which includes the surface's relaxation afterwards, with no barrier searched for", "eV": {"r²SCAN+rVV10": 0.64, "HSE06-D3(BJ)": 0.88, "optB88-vdW": 0.94, "rev-vdW-DF2": 0.63, "ωB97M-V": 0.82}, "agreement": "The slab's 5 methods with dispersion agree on the sign, and span 0.31 eV, or 48% of r²SCAN+rVV10's value."}], "states": [{"state": "the saddle", "is": "a saddle", "energy_eV": 2.28, "lengths_Å": {"Si134–O196": 2.15, "Hf191–H172": 2.05, "Si134–H172": 1.62, "Hf191–O196": 2.33}, "angles_deg": {"H172–Si134–O196": 65, "Hf191–O196–Si134": 100, "Si134–H172–Hf191": 138, "O196–Hf191–H172": 57}, "imaginary_wavenumber_per_cm": 98, "bonded_neighbours_Å": {"Si134": "H172 1.62, C127 1.92, C122 1.94, C115 1.96, O196 2.15", "H172": "Si134 1.62, Hf191 2.05", "Hf191": "O238 1.91, O210 1.94, O224 1.95, O196 2.33, H172 2.05", "O196": "C193 1.50, Si134 2.15, Hf191 2.33"}, "bader_charges_e": {"Si134": 2.81, "H172": -0.69, "Hf191": 2.61, "O196": -1.23}, "gap_eV": {"r²SCAN+rVV10": 3.17, "HSE06-D3(BJ)": 3.77}, "dipole_e_Å": -1.02}, {"state": "the path's end", "is": "a minimum", "energy_eV": 0.06, "lengths_Å": {"Si134–O196": 1.61, "Hf191–H172": 1.83, "Si134–H172": 5.54, "Hf191–O196": 6.02}, "bonded_neighbours_Å": {"Si134": "O196 1.61, C122 1.89, C115 1.89, C127 1.89", "H172": "Hf191 1.83", "Hf191": "H172 1.83, O224 1.90, O210 1.91, O238 1.91", "O196": "C193 1.44, Si134 1.61"}, "bader_charges_e": {"Si134": 3.04, "H172": -0.54, "Hf191": 2.49, "O196": -1.48}, "gap_eV": {"r²SCAN+rVV10": 3.3, "HSE06-D3(BJ)": 3.89}, "dipole_e_Å": -0.98}, {"state": "the surface after the step", "is": "a minimum", "lengths_Å": {"Si134–O196": 1.61}, "bonded_neighbours_Å": {"Si134": "O196 1.61, C115 1.89, C127 1.89, C122 1.89", "O196": "C193 1.45, Si134 1.61"}, "bader_charges_e": {"Si134": 3.04, "O196": -1.48}, "gap_eV": {"r²SCAN+rVV10": 3.3, "HSE06-D3(BJ)": 3.89}, "band_edges_from_the_vacuum_eV": {"r²SCAN+rVV10": {"highest_filled": -5.75, "lowest_empty": -2.45}, "HSE06-D3(BJ)": {"highest_filled": -6.13, "lowest_empty": -2.24}}, "dipole_e_Å": -1.32}], "notes_on_the_results": {"doubts": ["Another proposed path, which might be lower, came to nothing in DFT. It reacted in another way first."]}}], "rates": {"about": "Rates are by transition-state theory, from each named method's energies on r²SCAN+rVV10's structures, with a value for each temperature. The spread is the range of the methods' logarithms. rev-vdW-DF2 and optB88-vdW are close kin, so their agreement shows little. Gases are ideal, with their translation, rigid rotation, symmetry number and spin. Calculated vibrations are r²SCAN+rVV10's harmonic ones, of the whole molecule and of the surface's light atoms that it engages. A small imaginary one counts as real, and any under 50 cm⁻¹ is raised to that. Estimated vibrations come from a rule of ours, which turns a gas's rigid motions into soft vibrations and is fitted to calculated ones, so their prefactors are only typical ones. On 919 calculated states, most of them outside that fit, it misses the free energy's thermal part by 12% on average (about 13-fold in a rate at 280 °C), and by far more with bulky ligands, so it's shifted to match a like calculated state where there is one. Every site is taken to cover 0.2 nm², to match the calculated one, to ignore its neighbours and to trap each molecule that strikes it while it's empty. Desorption follows from that by detailed balance. “At once” marks a constant over kT/h, about 10¹³ s⁻¹, where this theory fails and no spread is given. A reaction's rate is how fast an unreacted site is converted for good, if that were its only reaction. A product can fall back until its by-product leaves, or until a further step uses it up, which is assumed to take a second. Only the time that a site spends unreacted is counted, so a rate can exceed that step's. The rate includes the wait for a molecule, so it can't exceed the collisions, and methods that all reach that limit may still differ on the barrier. Tunnelling, other conformers and a weakly bound molecule's free gliding are left out, so the spread isn't the whole error. These are single steps on an ideal face, and not rates of growth.", "celsius": [150, 250, 350, 450], "gas_pressure_Pa": 10, "log10_collisions_with_a_site_per_second": [4.1, 4.0, 4.0, 4.0], "the_whole_molecule": {"vibrations": "calculated", "entropy_of_adsorption_J_per_mol_K_at_250_C_and_1_bar": -211, "desorption": {"log10_rate_constant_per_second": {"r²SCAN+rVV10": [11.9, "at once", "at once", "at once"], "rev-vdW-DF2": [12.1, "at once", "at once", "at once"], "optB88-vdW": [8.4, 10.4, 11.8, 12.7], "HSE06-D3(BJ)": [9.1, 11.0, 12.3, 13.1], "ωB97M-V": [9.5, 11.3, 12.5, "at once"], "spread": [3.7, null, null, null]}}, "log10_share_of_sites_taken_if_it_did_not_react": {"r²SCAN+rVV10": [-7.8, -9.2, -10.1, -10.8], "rev-vdW-DF2": [-8.1, -9.4, -10.3, -10.9], "optB88-vdW": [-4.4, -6.4, -7.8, -8.8], "HSE06-D3(BJ)": [-5.1, -7.0, -8.3, -9.2], "ωB97M-V": [-5.4, -7.3, -8.5, -9.4], "spread": [3.7, 3.0, 2.5, 2.1]}}, "reactions": [{"equation": "Si–H* + Hf(OtBu)₄ → Si–Hf(OtBu)₃* + tBuOH", "note": "A constrained structure stands in for its transition state, so its rate is rough.", "vibrations": "calculated and estimated", "over_its_transition_state_from_the_bound_molecule": {"log10_prefactor_per_second_at_250_C": 8.7, "arrhenius_activation_energy_eV_at_250_C": {"r²SCAN+rVV10": 2.28, "rev-vdW-DF2": 2.24, "optB88-vdW": 2.16, "HSE06-D3(BJ)": 2.21, "ωB97M-V": 2.23}, "log10_rate_constant_per_second": {"r²SCAN+rVV10": [-18.4, -13.2, -9.7, -7.1], "rev-vdW-DF2": [-17.9, -12.9, -9.4, -6.9], "optB88-vdW": [-16.9, -12.0, -8.7, -6.3], "HSE06-D3(BJ)": [-17.6, -12.5, -9.1, -6.6], "ωB97M-V": [-17.8, -12.8, -9.3, -6.8], "spread": [1.5, 1.2, 1.0, 0.8]}}, "log10_chance_that_a_colliding_molecule_reacts_before_it_leaves": {"r²SCAN+rVV10": [-30.2, -26.4, -23.8, -21.8], "rev-vdW-DF2": [-30.1, -26.3, -23.7, -21.8], "optB88-vdW": [-25.4, -22.5, -20.5, -19.0], "HSE06-D3(BJ)": [-26.7, -23.6, -21.4, -19.8], "ωB97M-V": [-27.3, -24.1, -21.8, -20.1], "spread": [4.8, 3.9, 3.3, 2.8]}, "log10_rate_per_site_per_second_if_it_were_the_only_reaction": {"r²SCAN+rVV10": [-26.2, -22.4, -19.8, -17.9], "rev-vdW-DF2": [-26.0, -22.3, -19.7, -17.8], "optB88-vdW": [-21.3, -18.5, -16.5, -15.0], "HSE06-D3(BJ)": [-22.6, -19.5, -17.4, -15.8], "ωB97M-V": [-23.2, -20.0, -17.8, -16.2], "spread": [4.9, 3.9, 3.3, 2.9]}}, {"equation": "Si–H* + Hf(OtBu)₄ → Si–OtBu* + HfH(OtBu)₃", "vibrations": "calculated and estimated", "over_its_transition_state_from_the_bound_molecule": {"log10_prefactor_per_second_at_250_C": 8.7, "log10_rate_constant_per_second": {"r²SCAN+rVV10": [-26.4, -19.7, -15.2, -11.8], "rev-vdW-DF2": [-27.0, -20.2, -15.5, -12.2], "optB88-vdW": [-25.5, -19.0, -14.5, -11.3], "HSE06-D3(BJ)": [-25.9, -19.3, -14.8, -11.5], "ωB97M-V": [-25.2, -18.8, -14.3, -11.1], "spread": [1.8, 1.4, 1.2, 1.1]}}, "log10_rate_per_site_per_second_if_it_were_the_only_reaction": {"r²SCAN+rVV10": [-34.2, -28.9, -25.3, -22.6], "rev-vdW-DF2": [-35.1, -29.6, -25.8, -23.1], "optB88-vdW": [-29.9, -25.4, -22.3, -20.1], "HSE06-D3(BJ)": [-30.9, -26.2, -23.0, -20.7], "ωB97M-V": [-30.7, -26.0, -22.9, -20.5], "spread": [5.2, 4.2, 3.5, 3.0]}}]}, "notes_on_the_results": {"doubts": ["It ends on a hexagonally stacked bilayer, which is one of this polytype's two sorts of terrace."]}, "run_times": ["placing of the adsorbate's starts, by geometry alone: 17 s on 4 vCPUs (Intel Xeon).", "relaxations with a learned potential, and not DFT, 2 runs (247 atoms): 4 to 90 s each on one shared H100.", "anneals by molecular dynamics, and relaxations with a learned potential, and not DFT, 3 runs (203 to 247 atoms): 39 to 76 s each on one shared H100.", "search for poses with the learned potential PET-MAD-S 1.6.0 and D3 (247 atoms): 5,977 s on 16 vCPUs (AMD EPYC).", "r²SCAN+rVV10 relaxation, with the learned potential PET-MAD choosing the steps, 13 runs (190 to 247 atoms): 48 to 213 s each on 16 vCPUs (AMD EPYC, Intel Xeon).", "r²SCAN+rVV10 single point, with a search for lower electronic states, 12 runs (190 to 247 atoms): 73 to 331 s each on 16 vCPUs (AMD EPYC, Intel Xeon).", "r²SCAN+rVV10 relaxation of a molecule in the DFT code, with the learned potential PET-MAD choosing the steps, 2 runs (44 to 57 atoms): 172 to 796 s each on 16 vCPUs (AMD EPYC, Intel Xeon).", "r²SCAN+rVV10 single point of a molecule in the DFT code, with a search for lower electronic states, 2 runs (44 to 57 atoms): 72 to 105 s each on 16 vCPUs (AMD EPYC, Intel Xeon).", "search for the step's paths with the learned potential PET-MAD and D3(BJ), 2 runs (247 atoms): 11,778 to 13,444 s each on 16 vCPUs (AMD EPYC).", "first guesses at the step's saddles with the learned potential PET-MAD and D3(BJ), 2 runs (247 atoms): 1,380 to 1,893 s each on 16 vCPUs (AMD EPYC, Intel Xeon).", "searches for saddles and their ends with a learned potential, and not DFT, 6 runs (247 atoms): 45 to 706 s each on one shared H100.", "turning groups about their bonds, with no energies, 2 runs: 5 to 7 s each on 4 vCPUs (AMD EPYC).", "checks of the proposed structures with the learned potential PET-MAD and D3(BJ), 2 runs (247 atoms): 861 to 936 s each on 8 vCPUs (AMD EPYC).", "r²SCAN+rVV10 search for saddles and their ends in the DFT code, with the learned potential PET-MAD choosing the steps, 2 runs (247 atoms): 5,378 to 17,490 s each on 32 vCPUs (Intel Xeon).", "search for the lowest product with the learned potential PET-MAD and D3(BJ) (247 atoms): 1,616 s on 16 vCPUs (AMD EPYC).", "r²SCAN+rVV10 relaxation of a molecule in the DFT code, with the learned potential PET-MAD choosing the steps (15 atoms): 74 s on 8 vCPUs (Intel Xeon).", "r²SCAN+rVV10 single point of a molecule in the DFT code, with a search for lower electronic states (15 atoms): 45 s on 8 vCPUs (Intel Xeon).", "r²SCAN+rVV10 search near a path's top in the DFT code, with the learned potential PET-MAD choosing the steps (247 atoms): 602 s on 16 vCPUs (Intel Xeon).", "rev-vdW-DF2 single point, with a search for lower electronic states, 4 runs (190 to 247 atoms): 80 to 223 s each on 16 vCPUs (AMD EPYC, Intel Xeon).", "optB88-vdW single point, with a search for lower electronic states, 4 runs (190 to 247 atoms): 89 to 378 s each on 16 vCPUs (AMD EPYC, Intel Xeon).", "HSE06-D3(BJ) single point, with a search for lower electronic states, 4 runs (190 to 247 atoms): 280 to 1,009 s each on 16 vCPUs (AMD EPYC, Intel Xeon).", "ωB97M-V single point, with a search for lower electronic states, 4 runs (190 to 247 atoms): 1,253 to 3,967 s each on 16 vCPUs (Intel Xeon).", "rev-vdW-DF2 single point of a molecule in the DFT code, with a search for lower electronic states, 2 runs (44 to 57 atoms): 38 to 49 s each on 16 vCPUs (AMD EPYC).", "optB88-vdW single point of a molecule in the DFT code, with a search for lower electronic states, 2 runs (44 to 57 atoms): 37 to 55 s each on 16 vCPUs (AMD EPYC).", "HSE06-D3(BJ) single point of a molecule in the DFT code, with a search for lower electronic states (57 atoms): 13 s on one H200.", "ωB97M-V single point of a molecule in the DFT code, with a search for lower electronic states (57 atoms): 29 s on one H200.", "rev-vdW-DF2 single point of a molecule in the DFT code, with a search for lower electronic states (15 atoms): 54 s on 8 vCPUs (Intel Xeon).", "optB88-vdW single point of a molecule in the DFT code, with a search for lower electronic states (15 atoms): 51 s on 8 vCPUs (Intel Xeon).", "HSE06-D3(BJ) single point of a molecule in the DFT code, with a search for lower electronic states (15 atoms): 69 s on 8 vCPUs (Intel Xeon).", "ωB97M-V single point of a molecule in the DFT code, with a search for lower electronic states (15 atoms): 60 s on 8 vCPUs (AMD EPYC).", "HSE06-D3(BJ) single point of a molecule in the DFT code, with a search for lower electronic states (44 atoms): 214 s on 16 vCPUs (Intel Xeon).", "ωB97M-V single point of a molecule in the DFT code, with a search for lower electronic states (44 atoms): 650 s on 16 vCPUs (Intel Xeon).", "rev-vdW-DF2 single points on 4 structures in the DFT code, with a search for lower electronic states (247 atoms): 455 s on 16 vCPUs (Intel Xeon).", "optB88-vdW single points on 4 structures in the DFT code, with a search for lower electronic states (247 atoms): 328 s on 16 vCPUs (AMD EPYC).", "HSE06-D3(BJ) single points on 4 structures in the DFT code, with a search for lower electronic states (247 atoms): 1,890 s on 16 vCPUs (AMD EPYC).", "ωB97M-V single points on 4 structures in the DFT code, with a search for lower electronic states (247 atoms): 12,112 s on 16 vCPUs (Intel Xeon).", "r²SCAN+rVV10 force constants by finite differences in the DFT code, 12 runs (57 to 247 atoms): 201 to 3,998 s each on 16 vCPUs (AMD EPYC, Intel Xeon).", "r²SCAN+rVV10 force constants by finite differences in the DFT code (15 atoms): 925 s on 8 vCPUs (Intel Xeon)."]}